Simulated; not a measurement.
{"formula": "Ba3Sb2", "space_group": "P-3m1", "property": "refractive index and optical absorption", "method": {"name": "r²SCAN+rVV10 by independent particles, moved to HSE06's gap, without excitons, local fields, phonons or spin–orbit coupling", "program": "dft", "known_error": "In our tests on 54 crystals with direct gaps over 1.2 eV, it missed the refractive index measured below the gap by 3% on average, while Abbe numbers were about a quarter too high, and absorption near the edge was often only half the measured."}, "notes": ["If p, d or f levels of Sb form a band edge, spin–orbit coupling mixes them, which can brighten a weak or forbidden transition, though not one that parity forbids, and can shrink the spread between polarisations."], "caution": "Some of these results are doubtful; see the notes after them.", "values": {"refractive_index_at_long_wavelengths": 2.96, "electronic_permittivity": 8.75, "refractive_index_at_589_nm": 3.25, "refractive_index_at_589_nm_by_polarisation": {"across c": 3.29, "along c": 3.18}, "birefringence_at_long_wavelengths": 0.111, "birefringence_at_589_nm": 0.101, "abbe_number": null, "onset_of_direct_absorption_at_1_per_μm_eV": 1.14, "onset_above_band_gap_eV": 0.51, "onset_of_direct_absorption_at_10_per_μm_eV": 1.61, "direct_absorption_at_589_nm_per_μm": 14, "efficiency_of_an_ideal_solar_cell_0.5_μm_thick_by_direct_absorption_percent": 13.7}, "structure": {"cell": {"a": 5.888, "c": 7.326}, "sites": [["Ba", "1a", 0, 0, 0], ["Ba", "2d", "1/3", "2/3", 0.3027], ["Sb", "2d", "1/3", "2/3", 0.7877]], "relaxed_in": "r²SCAN+rVV10", "starting_structure": "a calculated one from the Alexandria database"}, "ground_state": {"method": "r²SCAN+rVV10", "program": "dft", "energy_above_hull_meV_per_atom": 23, "magnetic_order": "none"}, "notes_on_the_results": {"notes": ["Every transition is moved up by 0.31 eV, which makes the least direct gap 1.06 eV, as in HSE06. The band gap in HSE06 is 0.64 eV, and without phonons nothing is absorbed between the two.", "The transition across r²SCAN+rVV10's least direct gap, at K, is weak: its Kane energy 2|p|²/m is 0.45 eV, as a mean over polarisations (0.00 across c and 1.3 along c). The first transition at that point whose mean Kane energy is 1 eV or more lies 2.15 eV higher.", "Some polarisation reaches 1 per μm at 1.07 eV, and at 1.26 eV all of them do, a spread of 0.19 eV. By axis, it is first reached at 1.26 eV across c and 1.07 eV along c.", "Up to 8 eV, the mean ε₂, smoothed by 0.1 eV, has peaks of 11 at 3.0 eV and 10 at 4.6 eV.", "Light of 589 nm lies above the direct gap, so the index there is the real part of a complex one, which we haven't tested and which can change fast with the wavelength. The mean index rises by 0.3075 from 656 to 486 nm, for an Abbe number of 7.3, which doesn't count, since the crystal absorbs at or near those wavelengths.", "Sunlight (AM1.5G) offers 61.2 mA/cm² above the band gap of 0.64 eV, of which a film 500 nm thick on a mirror, with no reflection at its front, absorbs 42.2 by direct transitions. With only the radiative loss of a perfect absorber with that gap, a film's efficiency would be 13.7%. With so indirect a gap a real film also absorbs with a phonon's help, as silicon does, and could be far more efficient.", "Spin–orbit coupling, which is left out, narrows the least direct gap by 0.05 eV, and may move the onsets by as much.", "The onsets share the error of HSE06's gap. In our tests on 27 semiconductors to which it gave under 1 eV, HSE06 missed the measured gap by 0.2 eV on average.", "The remaining notes are on the crystal's structure and ground state.", "The crystal's relaxation began in space group C2/m with 15 atoms in the primitive cell, and ended within 0.03 Å of the higher symmetry of space group P-3m1.", "The crystal lies 23 meV per atom above another structure of this formula, one from our own calculations in space group Pnma.", "In r²SCAN+rVV10, a gap as narrow as this crystal's is often half the real one, or less."]}, "run_times": {"this_property": ["HSE06 single point with band energies (5 atoms, 100 k-points, bands at 1 k-point): 14 s on 16 vCPUs (AMD EPYC).", "r²SCAN+rVV10 single point with independent-particle optics (5 atoms, 144 k-points, 82 bands, k·p interpolation between the k-points): 37 s on 4 vCPUs (AMD EPYC).", "r²SCAN+rVV10 single point with independent-particle optics (5 atoms, 144 k-points, 1 k-point for the optics, 25 empty bands): 23 s on 4 vCPUs (Intel Xeon).", "Together these used 7.7 vCPU-minutes."]}}